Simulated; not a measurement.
{"material": "TiAl₂ on Si(111)", "family": "metallic compounds on silicon and germanium", "design": {"semiconductor": "Si", "face": "(111)", "contact": "TiAl2"}, "name": "TiAl₂ on Si(111)", "semiconductor": "Si", "semiconductor_face": "(111)", "contact": "TiAl2", "contact_structure": "relaxed from COD 1528043", "contact_space_group": "Cmmm", "spin": "none, so any magnetic order is left out", "terminating_element": null, "segregated_element": null, "method": "Periodic cells of alternating semiconductor and contact, each with two interfaces and its own orientation of the contact, which takes the strain. The learned potential PET-MAD chose each cell's endings and arrangement. Our DFT code then relaxed all but the semiconductor's middle in r²SCAN (PAW, 480 eV). A barrier joins r²SCAN's Fermi level to the bulk's HSE06 band edges through the electrostatic potential in that middle, with spin–orbit coupling in the valence edge. It and the interface energy are means of the cell's two interfaces. The interface energy is against the bulk semiconductor and the strained contact, whose strain energy is the learned potential's, at the chemical potentials given, which are in the middle of any range that is left free, and against the pure element for any added atoms. That with no reservoir has each cell at the potentials that favour it least, of those that the two crystals allow. A relaxation has settled once its forces are under 0.12 eV/Å and the next step promises under 0.03 eV, or once they are under 0.35 eV/Å and two steps have gained under 0.03 eV.", "check_against_measurements": {"summary": "This method failed its comparison with measurements on such contacts. Against published barriers of 12 compound contacts on Si and Ge, half of them sputtered nitrides and most with one reading, it was 0.30 eV off (root mean square). The difference between two contacts was 0.36 eV off, which is worse than the 0.26 eV of predicting none, and had the right sign in only 7 of 18 pairs that differ by 0.2 eV or more. Three of the nitrides, including the worst miss, had an amorphous layer at the interface, which the calculation lacks, but it fails without them too. SiGe and interface energies are unchecked. So these values are this method's, and aren't known to be a real contact's.", "properties": {}}, "notes": ["every interface is clean and at 0 K; the search lets the outer 3 to 4 Å of each crystal mix, which for a reactive metal can take up most or all of the contact, as that may be only 11 Å thick", "the search is short and can miss the lowest arrangement, and the barriers have no image lowering or band bending", "the k-mesh is shifted to leave out the zone's centre, so states at a band's very edge aren't sampled; a negative barrier means that the Fermi level lies in the band, and its size is rough", "VASP supplied the band edges' small steps from the k-mesh to the true extrema, and the spin–orbit shift"], "caution": "Some of these results are doubtful; see the notes after them.", "electron_barrier_eV": 0.26, "hole_barrier_eV": 0.85, "hse06_band_gap_eV": 1.12, "interface_energy_J_per_m2": 0.88, "interface_energy_with_no_reservoir_J_per_m2": 1.32, "values_are": "means over the cells", "cells_without_a_result": 0, "barrier_standard_error_eV": 0.1, "barrier_standard_error_is": "from the 0.14 eV by which such a contact's cells usually scatter", "chemical_potentials_against_the_elements_eV": {"Si": 0.0, "Ti": -0.71, "Al": -0.36}, "cells": [{"contact_face": "(110)", "contact_strains_percent": [5.0, -3.6], "area_angstrom2": 51.3, "formula": "Al26Si63Ti17", "electron_barrier_eV": 0.31, "hole_barrier_eV": 0.81, "interface_energy_J_per_m2": 0.85, "rough_electron_barriers_at_the_semiconductors_upper_and_lower_faces_from_the_field_in_its_middle_eV": [0.25, 0.37], "depth_of_the_deepest_atom_whose_bonding_differs_from_the_bulks_angstrom": 3.9, "k_mesh": [4, 4, 1], "largest_force_eV_per_angstrom": 0.1, "relaxation_settled": true, "thickest_mixed_layer_angstrom": 1.7, "contact_atoms": 43, "contact_atoms_over_3.6_angstrom_from_the_semiconductors": 26, "structure_from_the_learned_potential": {"lattice_angstrom": [[7.693, 0.0, 0.0], [-3.846, 6.662, 0.0], [2.49, -2.985, 36.914]], "species": ["Al", "Al", "Al", "Al", "Al", "Al", "Ti", "Ti", "Al", "Al", "Ti", "Ti", "Si", "Si", "Si", "Si", "Si", "Si", "Si", "Si", "Si", "Si", "Si", "Si", "Si", "Si", "Si", "Si", "Si", "Si", "Si", "Si", "Si", "Si", "Si", "Si", "Si", "Si", "Si", "Si", "Si", "Si", "Si", "Si", "Si", "Si", "Si", "Si", "Si", "Si", "Si", "Si", "Si", "Si", "Si", "Si", "Si", "Si", "Si", "Si", "Si", "Si", "Si", "Si", "Si", "Si", "Si", "Si", "Ti", "Si", "Si", "Si", "Si", "Si", "Si", "Si", "Ti", "Ti", "Al", "Al", "Ti", "Ti", "Al", "Al", "Al", "Al", "Al", "Al", "Ti", "Ti", "Al", "Al", "Ti", "Ti", "Al", "Al", "Al", "Al", "Al", "Al", "Ti", "Ti", "Al", "Al", "Ti", "Ti"], "cartesian_positions_angstrom": [[1.867, 1.067, -15.585], [-0.058, 4.4, -15.585], [-2.847, 5.008, -14.944], [-0.924, 1.677, -14.944], [4.052, 2.331, -14.315], [2.129, 5.662, -14.314], [1.229, 2.92, -13.642], [-0.694, 6.252, -13.641], [0.615, 0.347, -13.134], [-1.308, 3.678, -13.134], [3.778, 4.392, -12.396], [5.702, 1.062, -12.394], [3.115, 1.791, -12.033], [1.192, 5.122, -12.033], [-1.813, 5.602, -11.256], [0.111, 2.271, -11.256], [5.659, 3.254, -10.596], [3.736, 6.585, -10.596], [3.997, 0.08, -10.59], [2.074, 3.412, -10.59], [5.742, 3.313, -8.243], [3.818, 6.645, -8.243], [0.022, 6.673, -8.239], [1.946, 3.342, -8.239], [-0.008, 4.434, -7.49], [1.915, 1.103, -7.49], [5.773, 1.111, -7.442], [3.85, 4.442, -7.442], [1.923, 1.11, -5.104], [0.0, 4.442, -5.104], [5.77, 1.11, -5.104], [3.846, 4.442, -5.104], [3.846, 2.221, -4.318], [1.923, 5.552, -4.318], [0.0, 2.221, -4.318], [-1.923, 5.552, -4.318], [3.846, 2.221, -1.963], [1.923, 5.552, -1.963], [0.0, 2.221, -1.963], [-1.923, 5.552, -1.963], [-1.923, 3.331, -1.178], [-3.846, 6.662, -1.178], [1.923, 3.331, -1.178], [0.0, 6.662, -1.178], [-1.923, 3.331, 1.178], [-3.846, 6.662, 1.178], [1.923, 3.331, 1.178], [0.0, 6.662, 1.178], [0.0, 4.442, 1.963], [1.923, 1.11, 1.963], [3.846, 4.442, 1.963], [5.77, 1.11, 1.963], [0.0, 4.442, 4.318], [1.923, 1.11, 4.318], [3.846, 4.442, 4.318], [5.77, 1.11, 4.318], [1.923, 5.552, 5.104], [3.846, 2.221, 5.104], [-1.923, 5.552, 5.104], [0.0, 2.221, 5.104], [0.039, 2.252, 7.433], [1.905, 5.565, 7.444], [3.843, 2.203, 7.444], [-1.871, 5.588, 7.553], [7.669, 0.004, 8.226], [5.754, 3.318, 8.225], [1.985, 3.371, 8.355], [3.917, 0.044, 8.375], [0.093, 2.276, 10.0], [-1.775, 5.651, 10.381], [5.168, 2.939, 10.479], [3.203, 6.346, 10.481], [4.362, 0.306, 10.73], [2.226, 3.516, 10.793], [-0.622, 4.032, 11.693], [1.25, 0.79, 11.696], [4.192, 4.647, 12.121], [6.292, 1.421, 12.213], [1.713, 5.458, 12.64], [3.652, 2.1, 12.642], [-0.771, 6.225, 13.069], [1.117, 2.873, 13.22], [-1.697, 3.518, 13.968], [0.266, 0.116, 13.969], [5.156, 0.764, 14.562], [3.22, 4.088, 14.575], [0.444, 4.74, 15.17], [2.395, 1.361, 15.17], [-2.304, 5.34, 15.844], [-0.362, 2.021, 15.814], [4.735, 2.742, 16.422], [2.811, 6.074, 16.422], [2.146, 3.468, 16.989], [4.082, 0.144, 17.002], [1.335, 0.778, 17.611], [-0.59, 4.113, 17.611], [4.322, 4.725, 18.278], [6.253, 1.398, 18.269], [1.561, 5.35, 18.907], [3.482, 2.023, 18.907], [-1.187, 5.986, 19.53], [0.733, 2.654, 19.524], [-1.851, 3.382, 20.125], [0.072, 0.052, 20.125], [3.246, 4.103, 20.72], [5.168, 0.771, 20.719]]}, "structure_relaxed_in_r2scan": {"lattice_angstrom": [[7.693, 0.0, 0.0], [-3.846, 6.662, 0.0], [2.528, -2.977, 36.973]], "species": ["Al", "Al", "Al", "Al", "Al", "Al", "Ti", "Ti", "Al", "Al", "Ti", "Ti", "Si", "Si", "Si", "Si", "Si", "Si", "Si", "Si", "Si", "Si", "Si", "Si", "Si", "Si", "Si", "Si", "Si", "Si", "Si", "Si", "Si", "Si", "Si", "Si", "Si", "Si", "Si", "Si", "Si", "Si", "Si", "Si", "Si", "Si", "Si", "Si", "Si", "Si", "Si", "Si", "Si", "Si", "Si", "Si", "Si", "Si", "Si", "Si", "Si", "Si", "Si", "Si", "Si", "Si", "Si", "Si", "Ti", "Si", "Si", "Si", "Si", "Si", "Si", "Si", "Ti", "Ti", "Al", "Al", "Ti", "Ti", "Al", "Al", "Al", "Al", "Al", "Al", "Ti", "Ti", "Al", "Al", "Ti", "Ti", "Al", "Al", "Al", "Al", "Al", "Al", "Ti", "Ti", "Al", "Al", "Ti", "Ti"], "cartesian_positions_angstrom": [[1.84, 1.066, -15.595], [-0.084, 4.397, -15.596], [-2.856, 5.013, -14.953], [-0.935, 1.683, -14.951], [4.033, 2.324, -14.32], [2.108, 5.654, -14.322], [1.227, 2.93, -13.651], [-0.697, 6.258, -13.651], [0.623, 0.359, -13.138], [-1.301, 3.689, -13.138], [3.798, 4.414, -12.386], [5.723, 1.083, -12.387], [3.147, 1.8, -12.065], [1.224, 5.132, -12.065], [-1.822, 5.593, -11.241], [0.105, 2.263, -11.238], [5.627, 3.241, -10.612], [3.702, 6.573, -10.613], [4.006, 0.06, -10.59], [2.087, 3.394, -10.588], [5.745, 3.312, -8.262], [3.821, 6.643, -8.262], [0.024, 6.666, -8.223], [1.948, 3.335, -8.222], [-0.01, 4.428, -7.484], [1.912, 1.096, -7.484], [5.778, 1.112, -7.442], [3.855, 4.444, -7.441], [1.923, 1.11, -5.104], [0.0, 4.442, -5.104], [5.77, 1.11, -5.104], [3.846, 4.442, -5.104], [3.846, 2.221, -4.318], [1.923, 5.552, -4.318], [0.0, 2.221, -4.318], [-1.923, 5.552, -4.318], [3.846, 2.221, -1.963], [1.923, 5.552, -1.963], [0.0, 2.221, -1.963], [-1.923, 5.552, -1.963], [-1.923, 3.331, -1.178], [-3.846, 6.662, -1.178], [1.923, 3.331, -1.178], [0.0, 6.662, -1.178], [-1.923, 3.331, 1.178], [-3.846, 6.662, 1.178], [1.923, 3.331, 1.178], [0.0, 6.662, 1.178], [0.0, 4.442, 1.963], [1.923, 1.11, 1.963], [3.846, 4.442, 1.963], [5.77, 1.11, 1.963], [0.0, 4.442, 4.318], [1.923, 1.11, 4.318], [3.846, 4.442, 4.318], [5.77, 1.11, 4.318], [1.923, 5.552, 5.104], [3.846, 2.221, 5.104], [-1.923, 5.552, 5.104], [0.0, 2.221, 5.104], [0.023, 2.252, 7.44], [1.907, 5.578, 7.444], [3.855, 2.224, 7.44], [-1.866, 5.61, 7.549], [7.674, 0.004, 8.258], [5.746, 3.359, 8.26], [1.975, 3.375, 8.34], [3.908, 0.065, 8.364], [0.051, 2.274, 10.034], [-1.71, 5.605, 10.42], [5.113, 2.894, 10.506], [3.124, 6.328, 10.505], [4.377, 0.316, 10.726], [2.264, 3.532, 10.778], [-0.669, 3.983, 11.732], [1.228, 0.771, 11.666], [4.219, 4.654, 12.155], [6.28, 1.412, 12.256], [1.741, 5.468, 12.682], [3.679, 2.1, 12.669], [-0.729, 6.24, 13.061], [1.181, 2.907, 13.144], [-1.677, 3.514, 13.999], [0.299, 0.14, 13.976], [5.158, 0.76, 14.598], [3.238, 4.088, 14.601], [0.448, 4.711, 15.185], [2.396, 1.365, 15.193], [-2.314, 5.34, 15.861], [-0.383, 2.005, 15.838], [4.738, 2.738, 16.45], [2.819, 6.073, 16.446], [2.173, 3.485, 17.01], [4.105, 0.141, 17.021], [1.343, 0.785, 17.629], [-0.581, 4.111, 17.632], [4.336, 4.728, 18.307], [6.266, 1.402, 18.303], [1.573, 5.353, 18.943], [3.496, 2.021, 18.941], [-1.193, 5.979, 19.561], [0.732, 2.649, 19.563], [-1.834, 3.387, 20.159], [0.09, 0.057, 20.159], [3.284, 4.12, 20.745], [5.21, 0.788, 20.746]]}}, {"contact_face": "(110)", "contact_strains_percent": [5.0, -3.6], "area_angstrom2": 51.3, "formula": "Al28Si53Ti18", "electron_barrier_eV": 0.22, "hole_barrier_eV": 0.9, "interface_energy_J_per_m2": 0.91, "depth_of_the_deepest_atom_whose_bonding_differs_from_the_bulks_angstrom": 4.0, "k_mesh": [4, 4, 1], "largest_force_eV_per_angstrom": 0.052, "relaxation_settled": true, "thickest_mixed_layer_angstrom": 2.0, "contact_atoms": 46, "contact_atoms_over_3.6_angstrom_from_the_semiconductors": 26, "structure_from_the_learned_potential": {"lattice_angstrom": [[7.693, 0.0, 0.0], [-3.846, 6.662, 0.0], [3.797, -1.113, 34.155]], "species": ["Al", "Al", "Al", "Al", "Al", "Al", "Ti", "Ti", "Al", "Al", "Ti", "Ti", "Si", "Si", "Si", "Si", "Si", "Ti", "Si", "Si", "Si", "Si", "Si", "Si", "Si", "Si", "Si", "Si", "Si", "Si", "Si", "Si", "Si", "Si", "Si", "Si", "Si", "Si", "Si", "Si", "Si", "Si", "Si", "Si", "Si", "Si", "Si", "Si", "Si", "Si", "Si", "Si", "Si", "Si", "Si", "Si", "Si", "Si", "Si", "Si", "Si", "Si", "Ti", "Si", "Si", "Si", "Si", "Al", "Al", "Ti", "Ti", "Al", "Al", "Ti", "Ti", "Al", "Al", "Al", "Al", "Al", "Al", "Ti", "Ti", "Al", "Al", "Ti", "Ti", "Al", "Al", "Al", "Al", "Al", "Al", "Ti", "Ti", "Al", "Al", "Ti", "Ti"], "cartesian_positions_angstrom": [[0.062, 4.182, -12.878], [3.883, 4.182, -12.874], [5.816, 2.096, -12.261], [1.973, 2.095, -12.273], [3.88, 6.683, -11.704], [0.054, 6.68, -11.639], [1.959, 4.555, -10.868], [-1.838, 4.553, -10.92], [3.895, 2.683, -10.396], [0.055, 2.703, -10.389], [2.023, 7.508, -9.809], [-1.955, 7.508, -9.821], [3.952, 5.544, -9.459], [-0.002, 5.822, -9.225], [1.955, 3.187, -8.484], [5.868, 3.259, -8.557], [3.98, 7.332, -7.931], [2.152, 5.646, -7.568], [4.987, 1.317, -7.37], [-1.272, 7.804, -7.376], [0.024, 4.178, -7.416], [3.989, 3.996, -7.386], [1.923, 1.11, -5.104], [0.0, 4.442, -5.104], [5.77, 1.11, -5.104], [3.846, 4.442, -5.104], [3.846, 2.221, -4.318], [1.923, 5.552, -4.318], [0.0, 2.221, -4.318], [-1.923, 5.552, -4.318], [3.846, 2.221, -1.963], [1.923, 5.552, -1.963], [0.0, 2.221, -1.963], [-1.923, 5.552, -1.963], [-1.923, 3.331, -1.178], [-3.846, 6.662, -1.178], [1.923, 3.331, -1.178], [0.0, 6.662, -1.178], [-1.923, 3.331, 1.178], [-3.846, 6.662, 1.178], [1.923, 3.331, 1.178], [0.0, 6.662, 1.178], [0.0, 4.442, 1.963], [1.923, 1.11, 1.963], [3.846, 4.442, 1.963], [5.77, 1.11, 1.963], [0.0, 4.442, 4.318], [1.923, 1.11, 4.318], [3.846, 4.442, 4.318], [5.77, 1.11, 4.318], [1.923, 5.552, 5.104], [3.846, 2.221, 5.104], [-1.923, 5.552, 5.104], [0.0, 2.221, 5.104], [-1.931, 5.513, 7.4], [1.915, 5.614, 7.424], [-0.015, 2.288, 7.53], [3.854, 2.291, 7.529], [3.8, -0.006, 8.153], [0.029, -0.009, 8.153], [1.92, 3.453, 8.318], [-1.927, 3.394, 8.434], [1.912, 1.314, 9.764], [3.84, 6.169, 10.422], [-0.01, 6.183, 10.422], [1.918, 3.796, 10.758], [-1.938, 3.878, 10.78], [-0.153, 1.824, 11.407], [3.974, 1.83, 11.41], [1.914, 6.185, 12.045], [-1.932, 6.334, 12.078], [-0.022, 4.436, 12.573], [3.848, 4.438, 12.582], [1.913, 2.613, 13.143], [5.761, 2.69, 13.197], [3.874, 0.574, 13.824], [-0.046, 0.574, 13.825], [1.915, 5.092, 14.49], [-1.928, 5.113, 14.487], [-0.002, 3.017, 15.112], [3.832, 3.016, 15.112], [5.763, 0.961, 15.761], [1.917, 0.946, 15.723], [3.837, 5.744, 16.334], [-0.003, 5.745, 16.338], [1.919, 3.866, 16.924], [-1.928, 3.863, 16.921], [3.834, 1.805, 17.541], [0.001, 1.805, 17.541], [1.921, 6.375, 18.195], [-1.929, 6.381, 18.184], [-0.005, 4.284, 18.834], [3.843, 4.283, 18.83], [5.768, 2.226, 19.454], [1.919, 2.231, 19.465], [-0.002, 0.356, 20.051], [3.841, 0.353, 20.037], [1.931, 5.115, 20.632], [-1.934, 5.127, 20.615]]}, "structure_relaxed_in_r2scan": {"lattice_angstrom": [[7.693, 0.0, 0.0], [-3.846, 6.662, 0.0], [3.782, -1.058, 34.222]], "species": ["Al", "Al", "Al", "Al", "Al", "Al", "Ti", "Ti", "Al", "Al", "Ti", "Ti", "Si", "Si", "Si", "Si", "Si", "Ti", "Si", "Si", "Si", "Si", "Si", "Si", "Si", "Si", "Si", "Si", "Si", "Si", "Si", "Si", "Si", "Si", "Si", "Si", "Si", "Si", "Si", "Si", "Si", "Si", "Si", "Si", "Si", "Si", "Si", "Si", "Si", "Si", "Si", "Si", "Si", "Si", "Si", "Si", "Si", "Si", "Si", "Si", "Si", "Si", "Ti", "Si", "Si", "Si", "Si", "Al", "Al", "Ti", "Ti", "Al", "Al", "Ti", "Ti", "Al", "Al", "Al", "Al", "Al", "Al", "Ti", "Ti", "Al", "Al", "Ti", "Ti", "Al", "Al", "Al", "Al", "Al", "Al", "Ti", "Ti", "Al", "Al", "Ti", "Ti"], "cartesian_positions_angstrom": [[0.084, 4.18, -12.881], [3.885, 4.171, -12.875], [5.825, 2.088, -12.277], [1.984, 2.084, -12.289], [3.869, 6.686, -11.684], [0.069, 6.669, -11.624], [1.972, 4.539, -10.816], [-1.828, 4.544, -10.928], [3.912, 2.684, -10.404], [0.076, 2.694, -10.408], [2.038, 7.549, -9.791], [-1.943, 7.487, -9.816], [3.939, 5.531, -9.458], [0.042, 5.82, -9.23], [2.0, 3.183, -8.514], [5.934, 3.231, -8.562], [3.965, 7.305, -7.943], [2.197, 5.607, -7.5], [4.932, 1.31, -7.393], [-1.277, 7.758, -7.377], [0.064, 4.19, -7.417], [4.052, 3.905, -7.366], [1.923, 1.11, -5.104], [0.0, 4.442, -5.104], [5.77, 1.11, -5.104], [3.846, 4.442, -5.104], [3.846, 2.221, -4.318], [1.923, 5.552, -4.318], [0.0, 2.221, -4.318], [-1.923, 5.552, -4.318], [3.846, 2.221, -1.963], [1.923, 5.552, -1.963], [0.0, 2.221, -1.963], [-1.923, 5.552, -1.963], [-1.923, 3.331, -1.178], [-3.846, 6.662, -1.178], [1.923, 3.331, -1.178], [0.0, 6.662, -1.178], [-1.923, 3.331, 1.178], [-3.846, 6.662, 1.178], [1.923, 3.331, 1.178], [0.0, 6.662, 1.178], [0.0, 4.442, 1.963], [1.923, 1.11, 1.963], [3.846, 4.442, 1.963], [5.77, 1.11, 1.963], [0.0, 4.442, 4.318], [1.923, 1.11, 4.318], [3.846, 4.442, 4.318], [5.77, 1.11, 4.318], [1.923, 5.552, 5.104], [3.846, 2.221, 5.104], [-1.923, 5.552, 5.104], [0.0, 2.221, 5.104], [-1.928, 5.493, 7.402], [1.922, 5.59, 7.42], [-0.018, 2.291, 7.528], [3.854, 2.276, 7.529], [3.812, -0.016, 8.148], [0.023, -0.004, 8.143], [1.922, 3.432, 8.327], [-1.935, 3.377, 8.463], [1.909, 1.287, 9.845], [3.818, 6.256, 10.433], [0.011, 6.266, 10.435], [1.923, 3.75, 10.805], [-1.936, 3.894, 10.839], [-0.178, 1.843, 11.427], [4.012, 1.854, 11.425], [1.914, 6.161, 12.063], [-1.925, 6.294, 12.106], [-0.015, 4.453, 12.617], [3.847, 4.447, 12.623], [1.913, 2.629, 13.149], [5.764, 2.701, 13.235], [3.876, 0.594, 13.851], [-0.032, 0.594, 13.854], [1.916, 5.1, 14.536], [-1.928, 5.134, 14.544], [0.002, 3.032, 15.155], [3.824, 3.025, 15.151], [5.765, 0.96, 15.793], [1.924, 0.951, 15.768], [3.833, 5.762, 16.365], [-0.003, 5.758, 16.376], [1.914, 3.884, 16.974], [-1.938, 3.896, 16.964], [3.836, 1.818, 17.584], [-0.003, 1.814, 17.587], [1.917, 6.395, 18.239], [-1.932, 6.407, 18.229], [-0.014, 4.32, 18.893], [3.838, 4.32, 18.892], [5.764, 2.25, 19.506], [1.916, 2.251, 19.521], [-0.011, 0.395, 20.098], [3.839, 0.389, 20.09], [1.923, 5.179, 20.698], [-1.945, 5.196, 20.67]]}}], "notes_on_the_results": {"notes": ["in all of its cells the two crystals have mixed, so the interface isn't abrupt: the barrier there is that of the mixed layer found, and not of the contact's own crystal and face, and the interface energy includes the heat of that reaction, as far as this thin cell and short search let it go", "the search could add or remove atoms at the chemical potentials given, as if from a reservoir, and the interface energy includes what that gained; had the two crystals been their only source, with pure elements left over, the same cells would give 1.32 J/m², or less if those elements reacted in turn"]}, "run_times": ["structure search with the learned potential PET-MAD, 2 runs (99 to 106 atoms): 625 to 631 s each on 16 vCPUs (AMD EPYC).", "r²SCAN relaxation in our DFT code, 2 runs (99 to 106 atoms): 41 to 74 s each on 16 vCPUs (AMD EPYC).", "r²SCAN single point in our DFT code (106 atoms): 367 s on 16 vCPUs (Intel Xeon).", "r²SCAN single point in our DFT code (99 atoms): 72 s on 16 vCPUs (Intel Xeon)."]}